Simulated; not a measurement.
{"formula": "CsRb(BH4)2", "space_group": "R-3m", "property": "orbital make-up of the electronic states", "method": {"name": "r²SCAN, with Löwdin's projections of the states", "program": "our DFT code", "known_error": "In our tests on 61 crystals, our DFT code and VASP agreed within 0.05 eV on a centre and 1 point on a share nine times in ten, but another choice of orbitals often changes a share by 10 to 60% of itself, and typically moves a centre by 0.1 eV, or by 0.3 for an early metal's d and 0.7 for a metal's p."}, "notes": ["Our DFT code projects the states on free atoms' orbitals, made orthogonal by Löwdin's method, and our own script averages over energy, so counts and shares are approximate.", "A shell's centre is the mean energy of the middle 80% of its filled states, over all its element's atoms, and its marks are the means around their 10% and 90% points. Its count includes its share of the bonds, so a formally empty shell has one too.", "Energies are from the valence-band top, and states are counted down to −12 eV, or −17 for Cs 5p, Rb 4p and B 2p. A shell may have gaps between its marks, so its centre is a mean and needn't be a level. Weight in a distant band can pull a mark far out, and the centre too.", "The shares of the highest filled and the lowest empty state are means over any states that are degenerate with them. Those within 0.3 eV can differ, since a flatter band nearby can outweigh that state.", "The empty d shell of Cs isn't projected on, so the other atoms' shares take in part of that weight.", "These states are calculated without spin–orbit coupling, which would split Cs 5p and Rb 4p.", "The remaining notes are on the crystal's structure and ground state.", "The gap in r²SCAN is typically 20 to 30% too narrow, by our tests."], "caution": "Some of these results are doubtful; see the notes after them.", "structure": {"cell": {"a": 5.059, "c": 24.567}, "sites": [["Cs", "3a", 0, 0, 0], ["Rb", "3b", 0, 0, 0.5], ["B", "6c", 0, 0, 0.2454], ["H", "6c", 0, 0, 0.2954], ["H", "18h", 0.132, 0.868, 0.771]], "relaxed_in": "r²SCAN", "starting_structure": "a calculated one, made by putting other elements into a structure from the Materials Project or the Crystallography Open Database and relaxing it with the learned potential PET-OMat"}, "values": {"filled_shells": {"Cs 5p": {"electrons_per_atom": 6.0, "centre_eV": -5.5, "lower_mark_eV": -6.2, "upper_mark_eV": -4.7}, "Rb 4p": {"electrons_per_atom": 6.0, "centre_eV": -8.1, "lower_mark_eV": -8.2, "upper_mark_eV": -7.8}, "B 2p": {"electrons_per_atom": 2.9, "centre_eV": -0.37, "lower_mark_eV": -0.8, "upper_mark_eV": -0.1}, "H 1s": {"electrons_per_atom": 1.0, "centre_eV": -1.54, "lower_mark_eV": -6.0, "upper_mark_eV": -0.1}}, "shares_within_0.3_eV_of_the_valence_band_top_percent": {"H 1s": 50, "B 2p": 47, "the rest": 3}, "shares_within_0.3_eV_of_the_conduction_band_bottom_percent": {"B 2p": 20, "H 1s": 19, "the rest": 61}, "shares_of_the_highest_filled_state_percent": {"H 1s": 50, "B 2p": 48, "the rest": 2}, "shares_of_the_lowest_empty_state_percent": {"B 2p": 21, "H 1s": 20, "the rest": 59}}, "ground_state": {"method": "r²SCAN", "program": "our DFT code", "energy_above_hull_meV_per_atom": 2, "magnetic_order": "none"}, "notes_on_the_results": {"notes": ["The highest energy at which Cs 5p holds most of the states is −4.70 eV, and the next band begins 3.75 eV above that. The highest energy at which Rb 4p holds most of the states is −8.00 eV, and the next band begins 1.55 eV above that.", "The rest of the states lies in shells that aren't named, such as most elements' outer s, or in no orbital, as between the atoms. At the conduction-band bottom it is so large that the named shells are a poor description. Most metals' empty p shells aren't projected on, so their neighbours' counts and shares take in part of that weight."]}, "run_times": {"this_property": ["Our DFT code, r²SCAN single point with density of states (12 atoms, 6×6×6 k-mesh, 13×13×13 k-mesh for the density of states): 14 s on 16 vCPUs (Intel Xeon)."]}}